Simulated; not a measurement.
{"formula": "FeRh2", "space_group": "Cmmm", "property": "magnetocrystalline anisotropy and orbital moments", "method": {"name": "r²SCAN with spin–orbit coupling, in the projected form, by second variation, summed by tetrahedra", "program": "dft", "known_error": "On 20 ferromagnetic metals in our tests, given their measured structures and orders, it had the measured easy direction for 16 and the anisotropy constant within a factor of two for 10, but another order can reverse its sign. r²SCAN has no unique form for spins that can tilt. On 60 random magnets with small cells, in the DFT code but with smearing, older PAW data and coarser k-meshes, the spin–orbit part in its multicollinear form, which we trust less, differed from the projected form's by a median of 21%, and had the other sign for 6. In the projected form, second variation came within 10% of self-consistent runs for 56 of the 58 of those that had both."}, "notes": ["The anisotropy is for 0 K, and includes the dipolar energy. We haven't tested the orbital moments against measurements.", "An element's sites are numbered as they come in the structure.", "The remaining notes are on the crystal's structure and ground state.", "r²SCAN puts the magnetic metals Cr, Fe and Co too low in energy beside many of their compounds, so one that has been made can seem unstable, most of all where that element is among its competing phases.", "r²SCAN can give a metal moments that are too large, or that the real one lacks, and can choose the wrong order."], "caution": "Some of these results are doubtful; see the notes after them.", "structure": {"cell": {"a": 3.804, "b": 11.499, "c": 3.674}, "sites": [["Fe", "4i", 0, 0.3372, 0], ["Rh", "2a", 0, 0, 0], ["Rh", "2c", 0.5, 0, 0.5], ["Rh", "4j", 0, 0.1672, 0.5]], "relaxed_in": "r²SCAN", "starting_structure": "a calculated one from the Alexandria database"}, "values": {"anisotropy_constant_MJ_per_m3": 0.067, "anisotropy_energy_meV_per_magnetic_atom": 0.017, "easy_axis": "a", "hard_axis": "b", "direction_is_clear_of_the_k_point_error": false, "orbital_moments_μB": {"spins along a": {"Fe": 0.065, "Rh3": 0.019}, "spins along c": {"Fe": 0.061, "Rh3": 0.021}}}, "ground_state": {"method": "r²SCAN", "program": "dft", "energy_above_hull_meV_per_atom": 60, "magnetic_order": "antiferromagnetic"}, "notes_on_the_results": {"notes": ["In the calculated order, spins are parallel out to 3.67 Å, and opposed in all of the Fe–Fe pairs at 3.74 Å and in none at 3.80 Å. The real crystal's pattern can be another.", "Spin–orbit coupling is added to the collinear state by second variation. In r²SCAN the spin moments within atomic spheres are Fe ±3.31, Rh3 ±0.44 μB. The magnetic atoms are taken to be those of Fe.", "The easiest direction comes out as a. Spins along c cost 0.017 meV per magnetic atom more, and along b, the hardest, 0.434. The barrier between the first two is K = 0.067 MJ/m³, to within about 0.053 from the k-points and how they are summed. K is too near its error, so which direction is easier isn't settled.", "In meV per magnetic atom, the energy along c less that along a is made of +0.0241 from spin–orbit coupling in second variation with smearing, −0.0266 from removing the smearing and +0.0194 from the dipolar fields between the atoms (without a sample's shape). Half the change in each element's spin–orbit energy is Fe +0.1479, Rh −0.1224. That splits what two elements cause together equally between them, and would add up to the first part if second order were exact. The shares leave out what removing the smearing adds, so they are at best a rough guide to which element causes the anisotropy.", "Orbital moments are means over a site's atoms, projected on orthogonalised (Löwdin) atomic orbitals, in second variation, and positive where parallel to the atom's spin.", "The elements' parts nearly cancel, so second variation may be far off a self-consistent result.", "The dipolar part is summed over the spin density of the run without spin–orbit coupling. It leaves out each atom's field on itself, taking an atom to be all the points that lie nearest to it. With touching spheres as the atoms, it would be +0.0191 meV per magnetic atom, in place of +0.0194.", "In its projected form, r²SCAN sees the spin density only along the direction that is being tested, so a tilt of the spins away from that direction has no exchange field.", "The finest k-mesh has 8,748 points. The directions' energies are summed on it by tetrahedra, which have no smearing but converge more slowly with the k-mesh. The density, the spin and orbital moments and the elements' shares have a Gaussian smearing of 0.1 eV. The PAW data and the cutoff, of 561 eV, are the defaults of the DFT code."]}, "run_times": {"this_property": ["r²SCAN single point (12 atoms, 324 k-points, spin-polarised): 39 s on 8 vCPUs (Intel Xeon).", "NumPy and SciPy, dipolar sum over the spin density: 7 s on 8 vCPUs (Intel Xeon).", "r²SCAN single point with force-theorem magnetic anisotropy, continued from the converged state, 2 runs (12 atoms, 324 k-points, spin-polarised): 6.0 min (2,592-point k-mesh for the non-self-consistent bands) and 15 min (8,748-point k-mesh for the non-self-consistent bands) on 8 vCPUs (Intel Xeon).", "Together these used 2.9 vCPU-hours."]}}